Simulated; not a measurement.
{"formula": "BaCuSF", "space_group": "P4/nmm", "property": "relaxed structure and ground state", "method": {"name": "PBEsol", "program": "VASP 6.6.1", "in_general": "The crystal is relaxed with density functional theory in VASP, a plane-wave PAW code, using PBEsol, a GGA functional, with spin. DFT starts from a learned potential's guess (PET-MAD or PET-OMat) where that lies near the starting structure, and from the starting structure too where the guess goes far. A few collinear magnetic orders are tried wherever a moment survives, and the relaxation keeps the starting symmetry unless such an order lowers it. All this is at 0 K, for perfectly ordered crystals, without zero-point energy, spin–orbit coupling, a Hubbard U or long-range dispersion forces. VASP gives the energies, forces and stresses, and our own optimiser moves the atoms and the cell, with the stress corrected for the finite cutoff."}, "structure": {"origin_choice": 2, "cell": {"a": 4.037, "c": 8.955}, "sites": [["Ba", "2c", 0.25, 0.25, 0.3197], ["Cu", "2a", 0.75, 0.25, 0], ["S", "2c", 0.25, 0.25, 0.8559], ["F", "2b", 0.75, 0.25, 0.5]], "relaxed_in": "PBEsol", "starting_structure": "a calculated one from the Materials Project", "before_relaxation": {"space_group": "P4/nmm", "origin_choice": 2, "cell": {"a": 4.13, "c": 9.106}, "sites": [["Ba", "2c", 0.25, 0.25, 0.3199], ["Cu", "2a", 0.75, 0.25, 0], ["S", "2c", 0.25, 0.25, 0.8565], ["F", "2b", 0.75, 0.25, 0.5]]}}, "values": {"volume_Å3_per_atom": 18.24, "density_g_per_cm3": 5.73, "formation_energy_eV_per_atom": -2.1, "band_gap_eV": 1.49, "least_direct_gap_eV": 1.49, "magnetic_order": "none"}, "notes_on_the_results": {"notes": ["Relaxed BaCuSF: space group P4/nmm, 8 atoms in the primitive cell, 18.24 Å³ per atom, 5.73 g/cm³", "Neighbours: Ba has 4 F at 2.58 Å and 4 S at 3.26 Å [BaF₄S₄ square antiprism]. Cu has 4 S at 2.40 Å and 4 Cu at 2.85 Å [CuS₄ tetrahedron, angles 107 to 115°]. S has 4 Cu at 2.40 Å and 4 Ba at 3.26 Å. F has 4 Ba at 2.58 Å. The shortest Ba–Cu distance is 3.50 Å.", "Formation energy: −2.100 eV per atom, from bcc Ba (space group Im-3m), fcc Cu (space group Fm-3m), orthorhombic S₈ (space group Fddd) and F₂ molecules.", "Magnetism: no moments survive from a start with parallel spins.", "Band gap (PBEsol): 1.49 eV, direct, at Γ."]}, "run_times": {"this_calculation": ["VASP, PBEsol single point, 2 runs (8 atoms): 31 s (32 k-points, spin-polarised, light settings) and 32 s (128 k-points) on 16 vCPUs (AMD EPYC).", "The learned potential PET-OMat, finite-difference Hessian to precondition DFT's relaxation (8 atoms): 10 s on 4 vCPUs (AMD EPYC).", "VASP, PBEsol relaxation (8 atoms, 32 k-points, 3 steps): 34 s on 16 vCPUs (Intel Xeon).", "VASP, PBEsol single point with band energies (8 atoms, 64 k-points, bands at 66 k-points): 46 s on 16 vCPUs (AMD EPYC).", "Together these used 39 vCPU-minutes."]}}